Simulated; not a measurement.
{"formula": "Zn2Ni11O13", "space_group": "Immm", "property": "surface energy and band edges", "of": {"face": "(0 1 1)", "terminations": ["Zn, with O at 0.16 Å, Ni at 0.32 Å, O at 0.48 Å, Ni at 0.64 Å, O at 0.80 Å, Ni at 0.96 Å, O at 1.12 Å and Zn at 1.28 Å beneath it as cut", "O, with Ni at 0.16 Å, O at 0.32 Å, Ni at 0.48 Å, O at 0.64 Å, Ni at 0.80 Å, O at 0.96 Å, Ni at 1.12 Å, O at 1.28 Å, Ni at 1.44 Å, O at 1.60 Å, Ni at 1.76 Å, O at 1.92 Å, Ni at 2.08 Å, O at 2.24 Å and Ni at 2.40 Å beneath it as cut"]}, "method": {"name": "r²SCAN+U (U = 2.4 eV on Ni) on a slab", "program": "dft"}, "notes": ["The slab's two sides differ, so its energy and stress are their means, and any pair of numbers is in the order of the terminations.", "With a U, the d or f electrons at a face may have several states, and no other was sought.", "The slab is bare and stoichiometric. A learned potential (PET-OMat) chose its cut.", "The remaining notes are on the crystal's structure and ground state.", "In our tests on oxides of divalent Mn or Ni, the gap in r²SCAN with a U was mostly too narrow, by up to 1.8 eV.", "r²SCAN+U can choose the wrong magnetic order, or give one to a crystal that really has none."], "caution": "Some of these results are doubtful; see the notes after them.", "structure": {"cell": {"a": 2.967, "b": 4.193, "c": 38.604}, "sites": [["Zn", "4i", 0, 0, 0.1537], ["Ni", "2a", 0, 0, 0], ["Ni", "4i", 0, 0, 0.0764], ["Ni", "4i", 0, 0, 0.231], ["Ni", "4i", 0, 0, 0.3076], ["Ni", "4i", 0, 0, 0.3851], ["Ni", "4i", 0, 0, 0.4617], ["O", "2d", 0.5, 0, 0.5], ["O", "4j", 0.5, 0, 0.0382], ["O", "4j", 0.5, 0, 0.1144], ["O", "4j", 0.5, 0, 0.193], ["O", "4j", 0.5, 0, 0.2694], ["O", "4j", 0.5, 0, 0.3463], ["O", "4j", 0.5, 0, 0.4234]], "relaxed_in": "r²SCAN+U (U = 2.4 eV on Ni)", "starting_structure": "a calculated one from the Materials Project", "slab": {"atoms": 260, "thickness_A": 20.8, "surface_cell": {"a": 5.93, "b": 19.47, "gamma": 85.6}}}, "values": {"mean_surface_energy_J_per_m2": null, "ionisation_energy_eV": null, "electron_affinity_eV": null}, "ground_state": {"method": "r²SCAN+U", "program": "dft", "energy_above_hull_meV_per_atom": 18, "magnetic_order": "antiferromagnetic"}, "notes_on_the_results": {"notes": ["As cut, the slab has an electric field inside, from a polar cut or from charge that passes between its sides, and it wasn't relaxed. Another termination of this face needn't have one. Such a field tilts a slab's levels, and makes its energy depend on its thickness. So its figures are unreliable, and none is given as a value.", "The cut breaks 19.1 Ni–O (2.10 Å) and 6.9 Zn–O (2.10 to 2.12 Å) bonds per nm², for the two new faces together."], "on_the_method": {"known_error": "None applies, since it gives no value."}}, "run_times": {"this_property": ["The learned potential PET-OMat, first guess at the structure, which DFT may not use (52 atoms): 11 s on 4 vCPUs (AMD EPYC).", "The learned potential PET-OMat, screening and relaxations of candidate slabs, 4 runs: from 12 s (at most 96 atoms) to 5.0 min (at most 173 atoms, 6 faces) on 16 vCPUs (AMD EPYC), summing to 8.4 min.", "r²SCAN+U single point, 8 runs (260 atoms, spin-polarised, cell with vacuum): from 11 min (8 k-points) to 2.5 h (30 k-points) on 32 vCPUs (Intel Xeon), summing to 5.8 h.", "r²SCAN+U single point (52 atoms, 48 k-points, spin-polarised): 1.9 min on 4 vCPUs (AMD EPYC 9R45).", "r²SCAN+U single point, 10 runs (spin-polarised): from 39 s (52 atoms, 28 k-points) to 33 min (260 atoms, 4 k-points, cell with vacuum) on 16 vCPUs, summing to 1.9 h.", "r²SCAN+U relaxation in a fixed cell, 7 runs (3 k-points, spin-polarised, cell with vacuum): from 4.7 min (156 atoms, 5 steps) to 17 min (260 atoms, 5 steps) on 16 vCPUs, summing to 75 min.", "r²SCAN+U relaxation in a fixed cell (260 atoms, 8 k-points, spin-polarised, cell with vacuum, 6 steps): 15 min on 32 vCPUs (Intel Xeon).", "r²SCAN+U single point with band energies, 3 runs (260 atoms, 8 k-points, bands at 14 k-points, spin-polarised, cell with vacuum): 25 to 42 min each on 32 vCPUs (Intel Xeon), summing to 95 min.", "r²SCAN+U single point with band energies, 2 runs (spin-polarised): 28 s (52 atoms, 20 k-points, bands at 1 k-point) and 35 min (260 atoms, 10 k-points, bands at 14 k-points, cell with vacuum) on 16 vCPUs (Intel Xeon).", "HSE06 single point with band energies (52 atoms, 15 k-points, bands at 6 k-points, spin-polarised): 2.2 min on 32 vCPUs (Intel Xeon).", "Together these used 307 vCPU-hours.", "These runs were for 6 cuts of its faces together."]}}